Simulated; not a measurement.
{"material": "amorphous SiO₂/largely crystalline HfO₂ with an oxide layer of 75% Gd and 25% Lu", "family": "dipole layers between amorphous silica and largely crystalline hafnia", "design": {"dopant": "Gd", "codopant": "Lu", "share": 25}, "added_cations_1e14_per_cm2": {"Gd": 5.44, "Lu": 1.81}, "method": "Learned potentials made this structure. NEP89 quenched the two films, and PET-MAD relaxed them, and then, with every mass set to 25 u, melted the middle of the stack at 5000 K, held it at 3200 K for 4.5 ps, cooled it to 1400 K in 9 ps and then to 100 K, and relaxed it. r²SCAN in VASP at 420 eV (PAW, Γ point, dipole correction) then relaxed it for up to 12 steps, towards 0.12 eV/Å. Atoms tagged 0 stayed where the potentials put them, and those tagged 2 moved as one body. A threshold shift is the vacuum step of a blank, which is the same stack with a layer of HfO₂, less this stack's. The learned potential is poor for open 4f shells, so it melted Y in place of Gd, and only the DFT relaxation tells the two apart. There Gd is trivalent, with its 4f electrons held in the core, so their levels are left out of the gap. Our DFT code has no PAW file of Eu, Gd or Yb with 4f in the core, so VASP calculated these cells. The undoped ones are our DFT code's.", "check_against_measurements": "This method missed its check: for six elements, differences between mean shifts were 0.32 V off, where 0.25 was allowed and predicting no change gives 0.44. That supports a large change's direction, and not its size. The other quantities are unchecked. Measured with Gd alone, in other stacks: about −0.35 V from a cap of unknown dose, though +0.11 V without the gate's silicon overlayer (Caraveo-Frescas et al., Applied Physics Letters, 2012). No measured shift was compared for Lu.", "limits": "There is no silicon channel, gate metal or fixed charge, and the layer was put at the interface by hand. The potentials have no explicit long-range electrostatics. PET-MAD's energies favour large dipoles more than r²SCAN's do, so it probably exaggerates differences between layers. The slab's free faces can set its gap. The melt's height is fixed by an assumed volume for each oxide, which the added thickness mostly repeats.", "note": "This is one small glass. Its step scatters from glass to glass by 0.6 to 1.2 V, depending on the layer, so only the mean of many is a prediction. A state's shares are of its weight inside VASP's PAW spheres, and another division would give other shares.", "zero_of_the_shifts": "The blank only adds HfO₂ to HfO₂, which should shift nothing, yet its vacuum step lies 0.26 ± 0.05 V from that of the stack with no layer, for an unknown cause. So the zero of these shifts is unsure by about that much, and those from the blank were mostly more negative than the measured ones.", "threshold_shift_of_all_cells_V": {"mean": -0.464, "standard_error": 0.085, "cells": 128, "mean_from_the_stack_with_no_layer": -0.2}, "r2SCAN": {"vacuum_step_hafnia_less_silica_eV": -1.523, "slab_gap_eV": 4.131, "highest_filled_state_shares": {"Si": 0.0, "O": 0.97, "Hf": 0.0, "Gd": 0.03, "Lu": 0.0}, "lowest_empty_state_shares": {"Si": 0.0, "O": 0.2, "Hf": 0.79, "Gd": 0.01, "Lu": 0.0}, "threshold_shift_V": -0.26, "largest_force_left_eV_per_angstrom": 0.096, "dopants": {"Gd": {"effective_coordination_number": 4.92, "oxygen_bond_angstrom": 2.271, "share_of_its_oxygens_on_Si": 0.42, "share_of_its_oxygens_on_Hf": 0.54}, "Lu": {"effective_coordination_number": 4.71, "oxygen_bond_angstrom": 2.169, "share_of_its_oxygens_on_Si": 0.5, "share_of_its_oxygens_on_Hf": 0.5}}, "Si_O_Si_bridges": 42, "oxygens_on_one_Si": 12, "O_O_bonds": 0}, "structure_from_the_learned_potentials": {"cell_angstrom": [10.5, 10.5, 29.0], "elements": "Si Si Si O O Si O Si O O O O O Si O Si O Si O O O Si O O Si O O O O O Si Si Si O Si Si O Si O O O O Si O Si O O O O O Si Si O O O Si Si O O O Si O O Si O O O O O O O O O O Hf O Hf Hf Hf O O Hf O O O O O O Hf Hf O Hf Hf O O Hf Hf O O Hf Hf Hf O O O Hf O Hf O Hf Hf O O O O O Hf O O Hf O O O O O O O O O O Hf O O O O O Hf O O Hf O O O Hf Gd Lu O Gd O O O Gd Lu Gd O O Gd O O O O Gd O O", "tags": "01111111100001010101110111110010001100111110011111000000000100001001011121112222112112211221212212122121211122121112112211112121121122212122222111111111111111111111", "positions_angstrom": [[6.223, 4.49, 6.391], [6.366, 4.72, 9.422], [9.371, 1.799, 10.776], [8.43, 1.901, 15.126], [9.842, 4.836, 15.267], [1.464, 5.421, 10.583], [0.284, 5.07, 9.59], [7.912, 6.578, 11.398], [6.553, 6.695, 12.285], [4.187, 0.811, 5.74], [7.568, 8.087, 5.842], [6.368, 3.982, 7.919], [7.666, 4.291, 5.643], [6.448, 6.255, 13.866], [9.73, 7.758, 7.323], [2.427, 3.011, 12.352], [4.166, 2.169, 7.934], [8.409, 7.894, 15.771], [9.373, 4.705, 7.577], [2.752, 5.309, 9.642], [0.197, 0.832, 10.668], [1.008, 0.22, 11.912], [4.89, 8.663, 6.195], [4.746, 1.169, 15.548], [7.663, 9.698, 11.475], [5.2, 5.846, 9.418], [7.618, 5.637, 10.075], [6.488, 9.337, 10.39], [3.679, 10.112, 8.034], [10.27, 10.38, 7.051], [6.899, 9.446, 8.817], [9.988, 9.17, 8.064], [6.169, 7.696, 6.651], [6.127, 0.39, 8.216], [3.884, 6.383, 10.146], [5.166, 2.382, 11.203], [9.416, 6.224, 5.293], [9.2, 7.764, 5.788], [9.47, 2.869, 9.547], [1.513, 4.318, 11.805], [3.779, 3.196, 11.51], [8.547, 8.185, 11.348], [1.8, 8.403, 9.994], [8.571, 9.499, 8.742], [10.389, 3.931, 8.59], [0.198, 10.034, 13.168], [8.228, 0.604, 10.836], [6.106, 3.46, 10.411], [1.105, 7.06, 10.852], [9.94, 7.932, 15.174], [9.216, 4.729, 5.947], [3.746, 9.859, 6.414], [6.428, 7.874, 8.274], [5.076, 3.48, 5.785], [2.205, 9.547, 5.873], [0.645, 10.102, 5.717], [0.906, 2.618, 6.048], [0.977, 9.071, 8.685], [0.717, 1.18, 5.245], [5.863, 1.899, 12.542], [3.995, 2.358, 6.314], [5.842, 6.102, 6.352], [2.51, 2.918, 5.922], [4.596, 0.791, 8.697], [4.629, 1.124, 10.268], [0.59, 2.769, 7.668], [10.373, 3.712, 5.371], [1.831, 9.466, 11.231], [10.183, 8.895, 5.022], [4.979, 6.616, 14.518], [9.331, 2.562, 12.175], [3.81, 6.35, 11.736], [9.8, 4.659, 22.156], [6.23, 0.236, 18.228], [10.198, 2.815, 20.001], [0.898, 5.971, 20.376], [1.051, 0.524, 22.449], [6.3, 8.433, 23.546], [2.796, 3.186, 23.548], [6.3, 9.907, 22.156], [0.445, 6.666, 17.71], [9.801, 10.172, 19.255], [6.3, 1.934, 21.963], [9.842, 4.397, 18.918], [5.619, 8.006, 19.405], [4.548, 1.89, 23.921], [1.05, 1.895, 23.921], [4.602, 0.861, 20.385], [6.402, 1.56, 19.783], [9.8, 3.188, 23.548], [2.801, 9.909, 22.162], [9.784, 6.838, 19.48], [6.297, 3.185, 23.547], [1.372, 6.381, 13.834], [1.05, 7.143, 23.921], [9.803, 8.437, 23.55], [4.217, 6.812, 16.466], [2.8, 1.937, 21.962], [6.452, 3.447, 19.288], [4.55, 0.523, 22.447], [4.548, 5.771, 22.441], [0.988, 5.938, 15.814], [6.303, 7.183, 21.959], [3.039, 7.054, 18.423], [8.046, 1.89, 23.919], [1.61, 8.722, 17.632], [5.115, 8.687, 16.782], [2.742, 1.284, 19.756], [8.051, 7.14, 23.914], [1.049, 5.776, 22.445], [6.874, 8.75, 18.024], [1.046, 4.337, 23.974], [10.404, 9.85, 17.35], [1.656, 3.062, 19.776], [4.421, 5.798, 20.322], [4.548, 4.331, 23.969], [6.186, 5.426, 19.421], [1.265, 4.072, 16.937], [9.806, 1.939, 21.964], [2.801, 8.435, 23.548], [3.058, 5.262, 15.817], [8.156, 0.788, 20.333], [0.524, 8.552, 19.504], [8.443, 8.698, 19.338], [8.048, 4.332, 23.97], [7.992, 5.972, 20.194], [9.802, 9.909, 22.161], [7.914, 9.457, 16.033], [0.864, 0.657, 20.314], [6.299, 4.656, 22.156], [3.772, 7.882, 20.008], [8.079, 7.233, 17.226], [4.551, 7.138, 23.914], [2.799, 7.186, 21.961], [9.81, 7.189, 21.962], [6.741, 4.688, 13.979], [8.049, 5.771, 22.443], [3.463, 1.836, 18.003], [2.797, 4.659, 22.159], [8.05, 0.521, 22.448], [4.552, 9.58, 23.973], [8.048, 9.581, 23.973], [1.052, 9.585, 23.978], [4.311, 0.079, 17.089], [6.589, 0.965, 14.282], [9.884, 0.124, 15.281], [0.589, 1.777, 15.687], [8.738, 4.0, 13.569], [3.056, 9.643, 19.058], [7.379, 9.874, 13.029], [7.546, 7.158, 14.631], [2.553, 2.499, 15.894], [3.281, 5.557, 13.573], [1.926, 5.024, 18.793], [2.307, 7.641, 16.079], [9.707, 1.698, 18.482], [9.747, 3.168, 16.735], [2.472, 10.232, 16.548], [1.922, 1.479, 12.408], [9.103, 5.915, 12.301], [5.502, 5.801, 17.624], [10.401, 7.682, 12.945], [2.737, 3.448, 13.874], [3.267, 7.834, 9.598]]}, "structure_after_r2SCAN": {"cell_angstrom": [10.5, 10.5, 29.0], "elements": "Si Si Si O O Si O Si O O O O O Si O Si O Si O O O Si O O Si O O O O O Si Si Si O Si Si O Si O O O O Si O Si O O O O O Si Si O O O Si Si O O O Si O O Si O O O O O O O O O O Hf O Hf Hf Hf O O Hf O O O O O O Hf Hf O Hf Hf O O Hf Hf O O Hf Hf Hf O O O Hf O Hf O Hf Hf O O O O O Hf O O Hf O O O O O O O O O O Hf O O O O O Hf O O Hf O O O Hf Gd Lu O Gd O O O Gd Lu Gd O O Gd O O O O Gd O O", "tags": "01111111100001010101110111110010001100111110011111000000000100001001011121112222112112211221212212122121211122121112112211112121121122212122222111111111111111111111", "positions_angstrom": [[6.223, 4.49, 6.391], [6.451, 4.754, 9.398], [9.44, 1.855, 10.766], [8.548, 2.143, 15.019], [9.958, 5.169, 15.093], [1.529, 5.498, 10.495], [0.379, 5.111, 9.489], [8.04, 6.702, 11.264], [6.692, 6.91, 12.153], [4.187, 0.811, 5.74], [7.568, 8.087, 5.842], [6.368, 3.982, 7.919], [7.666, 4.291, 5.643], [6.574, 6.529, 13.744], [9.73, 7.758, 7.323], [2.565, 3.171, 12.264], [4.166, 2.169, 7.934], [8.563, 8.159, 15.629], [9.373, 4.705, 7.577], [2.838, 5.416, 9.585], [0.311, 0.96, 10.616], [1.149, 0.375, 11.854], [4.89, 8.663, 6.195], [4.887, 1.473, 15.454], [7.767, 9.765, 11.4], [5.284, 5.875, 9.407], [7.712, 5.698, 9.996], [6.532, 9.392, 10.39], [3.679, 10.112, 8.034], [10.27, 10.38, 7.051], [6.902, 9.456, 8.804], [9.988, 9.17, 8.064], [6.169, 7.696, 6.651], [6.127, 0.39, 8.216], [3.977, 6.471, 10.094], [5.256, 2.44, 11.15], [9.416, 6.224, 5.293], [9.2, 7.764, 5.788], [9.469, 2.947, 9.566], [1.576, 4.393, 11.705], [3.9, 3.321, 11.395], [8.684, 8.296, 11.193], [1.874, 8.468, 9.953], [8.571, 9.499, 8.742], [10.389, 3.931, 8.59], [0.331, 10.245, 13.121], [8.316, 0.666, 10.749], [6.252, 3.493, 10.396], [1.18, 7.128, 10.768], [10.106, 8.136, 15.079], [9.216, 4.729, 5.947], [3.746, 9.859, 6.414], [6.428, 7.874, 8.274], [5.076, 3.48, 5.785], [2.205, 9.547, 5.873], [0.645, 10.102, 5.717], [0.906, 2.618, 6.048], [0.977, 9.071, 8.685], [0.717, 1.18, 5.245], [5.941, 1.957, 12.494], [3.995, 2.358, 6.314], [5.842, 6.102, 6.352], [2.51, 2.918, 5.922], [4.596, 0.791, 8.697], [4.673, 1.167, 10.258], [0.59, 2.769, 7.668], [10.373, 3.712, 5.371], [1.884, 9.538, 11.197], [10.183, 8.895, 5.022], [5.117, 6.962, 14.38], [9.41, 2.583, 12.18], [3.931, 6.468, 11.682], [9.988, 5.09, 21.936], [6.429, 0.623, 18.052], [10.384, 3.224, 19.816], [1.094, 6.342, 20.162], [1.239, 0.955, 22.229], [6.488, 8.864, 23.326], [2.984, 3.617, 23.328], [6.488, 10.338, 21.937], [0.632, 7.007, 17.549], [9.986, 10.561, 19.078], [6.487, 2.365, 21.743], [9.962, 4.775, 18.753], [5.793, 8.411, 19.211], [4.736, 2.321, 23.701], [1.237, 2.326, 23.701], [4.8, 1.278, 20.188], [6.578, 1.986, 19.579], [9.987, 3.619, 23.328], [2.989, 10.34, 21.942], [9.984, 7.202, 19.286], [6.484, 3.616, 23.328], [1.55, 6.586, 13.696], [1.238, 7.574, 23.702], [9.99, 8.868, 23.33], [4.343, 7.231, 16.296], [2.988, 2.368, 21.743], [6.594, 3.878, 19.11], [4.737, 0.954, 22.228], [4.735, 6.202, 22.222], [1.094, 6.255, 15.659], [6.49, 7.614, 21.739], [3.218, 7.509, 18.215], [8.233, 2.321, 23.699], [1.762, 9.107, 17.426], [5.286, 9.081, 16.608], [2.922, 1.681, 19.598], [8.238, 7.571, 23.695], [1.237, 6.207, 22.225], [7.06, 9.14, 17.85], [1.233, 4.768, 23.755], [10.549, 10.212, 17.164], [1.831, 3.444, 19.582], [4.594, 6.228, 20.113], [4.736, 4.762, 23.749], [6.366, 5.863, 19.224], [1.381, 4.398, 16.749], [9.993, 2.37, 21.745], [2.988, 8.866, 23.328], [3.203, 5.643, 15.753], [8.324, 1.219, 20.136], [0.7, 8.932, 19.3], [8.61, 9.131, 19.142], [8.236, 4.763, 23.751], [8.176, 6.393, 20.003], [9.99, 10.34, 21.941], [8.074, 9.74, 15.843], [1.062, 1.034, 20.125], [6.486, 5.088, 21.936], [3.948, 8.303, 19.805], [8.224, 7.562, 17.113], [4.739, 7.569, 23.695], [2.986, 7.617, 21.741], [9.998, 7.62, 21.742], [6.806, 4.951, 13.881], [8.236, 6.202, 22.224], [3.667, 2.229, 17.874], [2.984, 5.09, 21.94], [8.237, 0.952, 22.228], [4.74, 10.011, 23.753], [8.236, 10.012, 23.754], [1.24, 10.016, 23.758], [4.48, 0.43, 17.006], [6.737, 1.056, 14.246], [10.019, 0.45, 15.107], [0.678, 2.086, 15.507], [8.814, 4.179, 13.458], [3.247, 10.057, 18.88], [7.561, 9.942, 12.963], [7.712, 7.398, 14.498], [2.687, 2.722, 15.77], [3.456, 5.768, 13.53], [2.193, 5.394, 18.563], [2.43, 8.026, 15.875], [9.912, 2.059, 18.336], [9.835, 3.494, 16.584], [2.627, 10.65, 16.414], [2.082, 1.625, 12.342], [9.23, 6.05, 12.171], [5.634, 6.226, 17.456], [10.532, 7.874, 12.824], [2.912, 3.678, 13.76], [3.35, 7.924, 9.556]]}, "run_times": ["melt and quench of 2 cells with the learned potential PET-MAD, 64 runs (164 atoms): 1,991 to 5,593 s each on 4 vCPUs (AMD EPYC, Intel Xeon).", "r²SCAN relaxation in VASP, 128 runs (164 atoms): 2,190 to 6,919 s each on 16 vCPUs (AMD EPYC, Intel Xeon).", "a step, with no result as it stopped with an error, 8 runs: 3,705 to 4,633 s each on 16 vCPUs (AMD EPYC, Intel Xeon)."]}